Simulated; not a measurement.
{"formula": "Ti4O3N", "space_group": "Pm-3m", "property": "surface energy and work function", "of": {"face": "(2 1 0)", "terminations": ["Ti2O2, with Ti2ON at 0.95 Å beneath it as cut", "Ti2ON, with Ti2O2 at 0.95 Å beneath it as cut"]}, "method": {"name": "r²SCAN on a slab", "program": "dft", "known_error": "In our r²SCAN tests on four faces of Fe and Ni, work functions were 0.25 to 1.0 eV too low, and Fe's mean surface energy matched measurement; other magnets' are untested."}, "notes": ["Those differ slightly, which adds to the error of any difference between the runs, and can by itself fail a check.", "The slab was started in the crystal's magnetic order, and no other was tried at the face.", "The surface stress is rough: in our test on one face of a metal, it went from 0.8 to 1.9 N/m with the mesh and the thickness.", "The moments are sizes, for each element's outermost atoms, however deep those lie. Each is within a sphere whose radius is about 0.4 of its atom's shortest bond, so a change in that bond at the face changes the value by that alone.", "The cut breaks 22.2 Ti–O (2.13 Å) and 7.4 Ti–N (2.13 Å) bonds per nm², for the two new faces together.", "The slab's two sides differ, so its energy and stress are their means, and any pair of numbers is in the order of the terminations.", "The slab is bare and stoichiometric. A learned potential (PET-OMat) chose its cut and starting positions, from which r²SCAN relaxed it, with its middle held. A reconstruction may have been missed, and no other thickness was tried.", "The remaining notes are on the crystal's structure and ground state.", "Without a U, r²SCAN can turn an insulating oxide or halide with moments into a metal.", "r²SCAN can give a metal moments that are too large, or that the real one lacks, and can choose the wrong order."], "caution": "Some of these results are doubtful; see the notes after them.", "values": {"mean_surface_energy_J_per_m2": null, "work_function_eV": [3.15, 3.16], "mean_tensile_surface_stress_averaged_over_directions_N_per_m": 3.1, "outer_atoms_move_out_from_slab_middle_A": [{"Ti": -0.23, "O": -0.03}, {"Ti": -0.24, "N": -0.1, "O": -0.1}], "moment_within_spheres_of_topmost_atoms_μB": [{"Ti": 0.45}, {"Ti": 0.33}], "their_moment_within_spheres_in_the_crystal_μB": [{"Ti": {"least": 0.3, "greatest": 0.71}}, {"Ti": 0.3}]}, "structure": {"cell": {"a": 4.262}, "sites": [["Ti", "1a", 0, 0, 0], ["Ti", "3c", 0, 0.5, 0.5], ["O", "3d", 0.5, 0, 0], ["N", "1b", 0.5, 0.5, 0.5]], "relaxed_in": "r²SCAN", "starting_structure": "an ordered model of a disordered alloy, made by putting other elements into a structure from the Materials Project or the Crystallography Open Database and relaxing it with the learned potential PET-OMat", "slab": {"atoms": 48, "thickness_A": 11.4, "surface_cell": {"a": 4.26, "b": 9.53, "gamma": 90.0}}}, "ground_state": {"method": "r²SCAN", "program": "dft", "energy_above_hull_meV_per_atom": 207, "magnetic_order": "ferrimagnetic"}, "notes_on_the_results": {"notes": ["Relaxed in a learned potential, the crystal would itself distort in this face's cell. That may have lowered the surface energy by up to 0.25 J/m², so it isn't given as a value. The slab's free planes may have distorted too, so its other values are less sure.", "Another cut of this face, which the learned potential puts about as low or lower, wasn't calculated to the end or failed a check."]}, "run_times": {"this_property": ["The learned potential PET-OMat, first guess at the structure, which DFT may not use (8 atoms): 7 s on 4 vCPUs (AMD EPYC).", "The learned potential PET-OMat, screening and relaxations of candidate slabs, 3 runs (at most 96 atoms): from 45 s (1 face) to 68 s (7 faces) on 16 vCPUs, summing to 2.8 min.", "r²SCAN relaxation in a fixed cell, 3 runs (spin-polarised, cell with vacuum): from 32 s (24 atoms, 81 k-points, 6 steps) to 7.7 min (48 atoms, 36 k-points, 7 steps) on 16 vCPUs, summing to 11 min.", "r²SCAN single point, 2 runs (spin-polarised, cell with vacuum): 30 s (24 atoms, 169 k-points) and 2.1 min (32 atoms, 117 k-points) on 16 vCPUs (AMD EPYC).", "r²SCAN single point, 3 runs (8 atoms, spin-polarised): from 31 s (2,704 k-points) to 91 s (2,652 k-points) on 4 vCPUs (AMD EPYC), summing to 3.3 min.", "r²SCAN relaxation in a fixed cell (48 atoms, 36 k-points, spin-polarised, cell with vacuum, 10 steps): 31 min on 16 vCPUs (AMD EPYC).", "r²SCAN single point, 2 runs (48 atoms, 78 k-points, spin-polarised, cell with vacuum): 14 to 19 min each on 16 vCPUs (AMD EPYC).", "Together these used 22 vCPU-hours.", "These runs were for 4 cuts of its faces together."]}}